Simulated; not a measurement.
{"formula": "Ba2EuV2O8", "space_group": "R-3m", "property": "refractive index and optical absorption", "method": {"name": "r²SCAN by independent particles, moved to HSE06's gap, without excitons, local fields, phonons or spin–orbit coupling", "program": "dft", "known_error": "We have no test on magnets, and in our tests on 54 other crystals with direct gaps over 1.2 eV, it missed the refractive index measured below the gap by 3% on average."}, "notes": ["The onsets share the error of HSE06's gap. In our tests on three rock-salt chalcogenides of divalent europium, HSE06's gap was 1 to 1.5 eV narrower than the measured one, and we have no test on its other compounds.", "Coordinates of k are in the reciprocal axes of the conventional cell.", "The remaining notes are on the crystal's structure and ground state.", "r²SCAN can make the volume of a compound of divalent Eu 5% too small.", "r²SCAN puts europium's filled 4f states too high, so the real gap may be much wider than r²SCAN's.", "r²SCAN can choose the wrong magnetic order, or give one to a crystal that really has none."], "caution": "Some of these results are doubtful; see the notes after them.", "structure": {"cell": {"a": 5.727, "c": 21.003}, "sites": [["Ba", "6c", 0, 0, 0.2029], ["Eu", "3a", 0, 0, 0], ["V", "6c", 0, 0, 0.4027], ["O", "6c", 0, 0, 0.3224], ["O", "18h", 0.1694, 0.8306, 0.0962]], "relaxed_in": "r²SCAN", "starting_structure": "a calculated one from the Open Quantum Materials Database"}, "values": {"refractive_index_at_long_wavelengths": 2.07, "electronic_permittivity": 4.28, "refractive_index_at_589_nm": 2.46, "refractive_index_at_589_nm_by_polarisation": {"across c": 2.56, "along c": 2.3}, "birefringence_at_long_wavelengths": 0.065, "birefringence_at_589_nm": 0.256, "abbe_number": null, "onset_of_direct_absorption_at_1_per_μm_eV": 1.92, "onset_above_band_gap_eV": 0.0, "onset_of_direct_absorption_at_10_per_μm_eV": 2.07, "direct_absorption_at_589_nm_per_μm": 12, "efficiency_of_an_ideal_solar_cell_0.5_μm_thick_by_direct_absorption_percent": 18.3}, "ground_state": {"method": "r²SCAN", "program": "dft", "energy_above_hull_meV_per_atom": 37, "magnetic_order": "ferromagnetic", "kind_of_order_is_decided_in_this_method": false}, "notes_on_the_results": {"notes": ["Every transition is moved up by 1.64 eV, which makes the least direct gap 1.92 eV, as in HSE06. That is also its band gap.", "The transition across r²SCAN's least direct gap, at the zone-boundary point k = (0.5, 0, 0.5), is weak: its Kane energy 2|p|²/m is 0.01 eV, as a mean over polarisations (0.02 across c and 0.00 along c). That is summed over the 2 transitions within about 0.03 eV of the lowest. No transition at that point up to 3.0 eV higher has a mean Kane energy of 1 eV.", "Some polarisation reaches 1 per μm at 1.92 eV, and at 2.03 eV all of them do, a spread of 0.12 eV. By axis, it is first reached at 1.92 eV across c and 2.03 eV along c.", "Up to 9 eV, the mean ε₂, smoothed by 0.1 eV, has 5 peaks, of which the lowest in energy and the most prominent are 3.1 at 2.3 eV, 0.49 at 3.8 eV, 6.4 at 6.5 eV and 5.4 at 8.1 eV.", "Light of 589 nm lies above the direct gap, so the index there is the real part of a complex one, which we haven't tested and which can change fast with the wavelength. The mean index doesn't rise from 656 nm to 486, where it is 2.44 and 1.36, so it has no Abbe number.", "Sunlight (AM1.5G) offers 16.5 mA/cm² above the band gap of 1.92 eV, of which a film 500 nm thick on a mirror, with no reflection at its front, absorbs 12.3. With only the radiative loss of a perfect absorber with that gap, a film's efficiency would be 18.3%. That is as uncertain as the absorption near the edge.", "The shift exceeds the gap that it corrects, so the strength of the absorption near the edge is uncertain. Where that absorption is strong, the index is uncertain too, even at long wavelengths. In a magnet one shift for all transitions is crude, and those within an ion's own shell, which colour many such crystals, are missing. r²SCAN misplaces the f levels of Eu, so the transitions from or to them are unreliable.", "The remaining notes are on the crystal's structure and ground state.", "The magnetic order is undecided, since the lowest states are too close to rank with confidence."]}, "run_times": {"this_property": ["HSE06 single point with band energies (13 atoms, 49 k-points, bands at 4 k-points, spin-polarised): 42 s on 16 vCPUs (Intel Xeon).", "r²SCAN single point with independent-particle optics (13 atoms, 196 k-points, 133 bands, k·p interpolation between the k-points, spin-polarised): 2.4 min on 4 vCPUs (Intel Xeon).", "r²SCAN single point with independent-particle optics (13 atoms, 196 k-points, 1 k-point for the optics, 48 empty bands, spin-polarised): 2.4 min on 4 vCPUs (Intel Xeon).", "Together these used 30 vCPU-minutes."]}}